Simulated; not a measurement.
{"formula": "C10H10Br2Cl4N2O2U", "space_group": "C2/m", "property": "band gap", "method": {"name": "HSE06, without phonons or spin–orbit coupling, but for the values that name the coupling", "program": "dft", "known_error": "In our tests on crystals of molecules or rare-gas atoms, HSE06's gap was 2 to 4.6 eV narrower than our G₀W₀'s and 3.8 narrower than one measured band gap, though 0.3 above one edge of absorption."}, "notes": ["The change that spin–orbit coupling makes to the gap is from HSE06 made self-consistent with it.", "Coordinates of k are in the reciprocal axes of the conventional cell."], "values": {"band_gap_eV": 4.28, "gap_type": "indirect", "valence_top_at": "zone-boundary point k = (1, 0, 0)", "conduction_bottom_at": "zone-boundary point k = (0, 0, 0.5)", "least_direct_gap_eV": 4.32, "least_direct_gap_at": "zone-boundary point k = (1, 0, 0)", "band_gap_with_spin_orbit_eV": 3.98, "least_direct_gap_with_spin_orbit_eV": 4.02}, "structure": {"cell": {"a": 15.488, "b": 8.568, "c": 6.925, "beta": 102.64}, "sites": [["N", "4i", 0.411, 0, 0.3076], ["H", "4i", 0.4402, 0, 0.1882], ["H", "8j", 0.0889, 0.2585, 0.6889], ["H", "8j", 0.1619, 0.2478, 0.3978], ["U", "2a", 0, 0, 0], ["C", "4i", 0.3306, 0, 0.617], ["C", "8j", 0.1074, 0.3622, 0.618], ["C", "8j", 0.1477, 0.3586, 0.4596], ["O", "4i", 0.0332, 0, 0.7695], ["Br", "4i", 0.2685, 0, 0.8207], ["Cl", "4g", 0, 0.3102, 0], ["Cl", "4i", 0.1697, 0, 0.1875]], "relaxed_in": "r²SCAN+rVV10", "starting_structure": "a measured one from the Crystallography Open Database"}, "ground_state": {"method": "r²SCAN+rVV10", "program": "dft", "energy_above_hull_meV_per_atom": 200, "band_gap_eV": 2.78, "band_gap_with_spin_orbit_eV": 2.48, "magnetic_order": "none"}, "notes_on_the_results": {"notes": ["A uranyl group also absorbs light from about 2.5 eV (Skrodzki et al., 2018, Sci. Rep. 8, 11629), by an excitation within the group, which a band gap leaves out."]}, "run_times": {"this_property": ["HSE06 single point with band energies, 2 runs (31 atoms): 51 s (8 k-points, bands at 1 k-point) and 3.6 min (30 k-points, bands at 4 k-points) on 16 vCPUs (AMD EPYC).", "HSE06+SOC single point with band energies (31 atoms, 8 k-points, bands at 1 k-point): 6.9 min on 16 vCPUs (Intel Xeon).", "Together these used 3.0 vCPU-hours."]}}